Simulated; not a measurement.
{"formula": "Ba2TeF2", "space_group": "I4/mmm", "property": "surface energy and band edges", "of": {"face": "(0 0 1)", "termination": "half a plane of Te, with Ba at 1.98 Å beneath it as cut"}, "method": {"name": "r²SCAN+rVV10 on a slab, with HSE06 for the band edges that are marked so", "program": "dft", "known_error": "In our tests on ten faces, ionisation energies were on average 0.4 eV off in HSE06 and 0.8 in r²SCAN, and up to 1.1 and 1.7 too low (MgO), and seven faces' affinities 0.3 and 0.4 eV off on average, and up to 0.9 and 1.2; the surface energy is untested."}, "notes": ["The band edges are the crystal's own, and leave out the face's states in the gap.", "The cut leaves half of one plane on each side, and a face that ends in a whole plane can have very different values.", "The cut breaks 21.0 Ba–Te (3.67 Å) bonds per nm², for the two new faces together.", "The slab is bare and stoichiometric. A learned potential (PET-OMat) chose its cut and starting positions, from which r²SCAN+rVV10 relaxed it, with its middle held. A reconstruction may have been missed.", "The remaining notes are on the crystal's structure and ground state.", "The gap in r²SCAN+rVV10 is typically 20 to 30% too narrow, by our tests.", "With spin–orbit coupling a gap in r²SCAN+rVV10 is usually too narrow, so it needn't be nearer the real one than the gap without."], "values": {"surface_energy_J_per_m2": 0.75, "ionisation_energy_eV": 5.96, "electron_affinity_eV": 3.28, "ionisation_energy_hse06_eV": 6.18, "electron_affinity_hse06_eV": 2.98, "gap_at_face_eV": 1.92, "filled_surface_states_above_valence_top_eV": 0.41, "empty_surface_states_below_conduction_bottom_eV": 0.36, "tensile_surface_stress_averaged_over_directions_N_per_m": -0.5, "outer_atoms_move_out_from_slab_middle_A": {"Te": -0.48}}, "structure": {"cell": {"a": 4.364, "c": 13.847}, "sites": [["Ba", "4e", 0, 0, 0.3568], ["Te", "2a", 0, 0, 0], ["F", "4d", 0, 0.5, 0.25]], "relaxed_in": "r²SCAN+rVV10", "starting_structure": "a calculated one from the Alexandria database", "slab": {"atoms": 30, "thickness_A": 20.8, "surface_cell": {"a": 6.17, "b": 6.17, "gamma": 90.0}}}, "ground_state": {"method": "r²SCAN+rVV10", "program": "dft", "energy_above_hull_meV_per_atom": 0, "magnetic_order": "none"}, "notes_on_the_results": {"notes": ["The values leave out spin–orbit coupling, which takes the crystal's gap from 2.68 to 2.43 eV, and can move both band edges."]}, "run_times": {"this_property": ["The learned potential PET-OMat, first guess at the structure, which DFT may not use (5 atoms): 8 s on 4 vCPUs (Intel Xeon).", "The learned potential PET-OMat, screening and relaxations of candidate slabs, 3 runs (at most 128 atoms): from 19 s (1 face) to 2.3 min (12 faces) on 16 vCPUs (AMD EPYC), summing to 3.1 min.", "r²SCAN+rVV10 relaxation in a fixed cell, 2 runs (cell with vacuum, 5 steps): 52 s (20 atoms, 9 k-points) and 1.9 min (25 atoms, 8 k-points) on 4 vCPUs (Intel Xeon).", "r²SCAN+rVV10 relaxation in a fixed cell, 6 runs (cell with vacuum): from 18 s (20 atoms, 16 k-points, 5 steps) to 54 s (60 atoms, 6 k-points, 5 steps) on 16 vCPUs (Intel Xeon), summing to 3.8 min.", "r²SCAN+rVV10 single point, 10 runs: from 4 s (5 atoms, 120 k-points) to 98 s (25 atoms, 15 k-points, cell with vacuum) on 4 vCPUs, summing to 5.2 min.", "r²SCAN+rVV10 single point, 6 runs (cell with vacuum): from 25 s (40 atoms, 4 k-points) to 38 s (30 atoms, 15 k-points) on 16 vCPUs, summing to 3.3 min.", "r²SCAN+rVV10 single point with band energies, 4 runs (cell with vacuum): from 44 s (30 atoms, 15 k-points, bands at 32 k-points) to 86 s (60 atoms, 9 k-points, bands at 20 k-points) on 16 vCPUs (Intel Xeon), summing to 4.3 min.", "r²SCAN+rVV10 single point with band energies, 2 runs (5 atoms, bands at 1 k-point): 7 s (75 k-points) and 8 s (64 k-points) on 4 vCPUs (Intel Xeon).", "HSE06 single point with band energies (5 atoms, 64 k-points, bands at 1 k-point): 12 s on 16 vCPUs (Intel Xeon).", "HSE06 single point, 4 runs (cell with vacuum): from 18 s (20 atoms, 4 k-points) to 2.1 min (25 atoms, 9 k-points) on 16 vCPUs (Intel Xeon), summing to 5.2 min.", "Together these used 5.9 vCPU-hours.", "These runs were for 4 cuts of its faces together."]}}